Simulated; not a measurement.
{"formula": "Sc4PtCu2Ag", "space_group": "R-3m", "property": "relaxed structure and formation energy", "method": {"name": "r²SCAN", "program": "dft", "known_error": "On alloys and other crystals with few anions or none in our tests, it missed measured formation enthalpies by 0.05 eV per atom and volumes by 1.5% on average. Its competing phases and elements may have used any of our builds. Put on one zero, their energies agreed within 0.13 meV per atom in nine of ten, but about one magnetic run in fifty ended in another state."}, "notes": ["A learned potential took the relaxation's first steps, and DFT finished it. No distortion of lower symmetry was looked for, except any that an order of spins or orbitals brings, so the crystal may be unstable against one.", "The values with spin–orbit coupling rest on a further run, with no atom moved. All the others leave it out.", "The hull is built from a list of measured and predicted phases of these elements, in the same method. Most of those were relaxed by a learned potential and then loosely by DFT, which in a few left the potential's cell as it was.", "In our tests the cohesive energies of 22 transition metals missed by 0.4 eV per atom on average, and a compound carries its elements' errors in proportion.", "The states at the Fermi level are averaged over about 0.1 eV.", "A label such as Sc1 counts that element's sites, in the structure's order.", "The formation energy is relative to hcp Sc (ferromagnetic in r²SCAN, unlike the real metal; the moments lower that metal by about 40 meV per Sc atom), fcc Pt, fcc Cu and fcc Ag.", "Our list of phases has no other structure of this formula, so none was compared."], "structure": {"cell": {"a": 4.657, "c": 22.875}, "sites": [["Sc", "6c", 0, 0, 0.1214], ["Sc", "6c", 0, 0, 0.3718], ["Pt", "3a", 0, 0, 0], ["Cu", "6c", 0, 0, 0.2463], ["Ag", "3b", 0, 0, 0.5]], "relaxed_in": "r²SCAN", "before_relaxation": {"source": "a calculated one from the Alexandria database", "space_group": "R-3m", "cell": {"a": 4.685, "c": 23.079}, "sites": [["Sc", "6c", 0, 0, 0.1212], ["Sc", "6c", 0, 0, 0.3718], ["Pt", "3a", 0, 0, 0], ["Cu", "6c", 0, 0, 0.2463], ["Ag", "3b", 0, 0, 0.5]]}}, "values": {"formation_energy_eV_per_atom": -0.548, "energy_above_hull_meV_per_atom": 17, "cohesive_energy_eV_per_atom": 4.6, "band_gap_eV": 0.0, "states_at_fermi_level_per_eV_per_atom": 0.63, "unenhanced_sommerfeld_coefficient_mJ_per_K2_per_mol_of_atoms": 1.48, "density_g_per_cm3": 7.07, "volume_Å3_per_atom": 17.9, "magnetic_order": "none", "formation_energy_with_spin_orbit_eV_per_atom": -0.548, "band_gap_with_spin_orbit_eV": 0.0, "states_at_fermi_level_with_spin_orbit_per_eV_per_atom": 0.62, "dimensions_of_bonding": 3, "is_polar": false, "nearest_neighbours_Å": {"Sc–Pt": 2.78, "Sc–Cu": 2.8, "Sc–Ag": 2.88}, "neighbours": {"Sc1": "1 Pt at 2.78 Å, 4 Cu (3 at 2.80 and 1 at 2.86 Å), 3 Ag at 2.88 Å and 6 Sc (3 at 3.29 and 3 at 3.39 Å)", "Sc2": "3 Pt at 2.83 Å, 4 Cu (1 at 2.87 and 3 at 2.91 Å), 1 Ag at 2.93 Å and 6 Sc (3 at 3.21 and 3 at 3.29 Å)", "Pt": "8 Sc (2 at 2.78 and 6 at 2.83 Å) [cube]", "Cu": "8 Sc at 2.80 to 2.91 Å and 3 Ag at 3.25 Å", "Ag": "8 Sc (6 at 2.88 and 2 at 2.93 Å) and 6 Cu at 3.25 Å"}, "shortest_distances_of_other_pairs_Å": {"Pt–Cu": 3.35}, "lowest_mixture_of_other_formulas": [{"formula": "Sc6PtCu5", "space_group": "Cmmm", "share_of_atoms": 0.375, "formation_energy_eV_per_atom": -0.463, "structure_is_from": "Alexandria"}, {"formula": "Sc4PtCu3", "space_group": "R-3m", "share_of_atoms": 0.25, "formation_energy_eV_per_atom": -0.56, "structure_is_by_analogy": true}, {"formula": "ScAg2", "space_group": "I4/mmm", "share_of_atoms": 0.188, "formation_energy_eV_per_atom": -0.292, "structure_is_from": "the Materials Project"}, {"formula": "Sc2Pt", "space_group": "Pnma", "share_of_atoms": 0.188, "formation_energy_eV_per_atom": -1.047, "structure_is_from": "the Materials Project"}], "energy_above_that_mixture_meV_per_atom": 17}, "notes_on_the_results": {"notes": ["No lower state came from starting with parallel or opposed spins."]}, "run_times": {"relaxation_and_ground_state": ["The learned potential PET-MAD, first guess at the structure, which DFT may not use (8 atoms): 12 s on 4 vCPUs (AMD EPYC).", "r²SCAN single point, 11 runs: from 8 s (8 atoms, 256 k-points, light settings) to 27 s (16 atoms, 128 k-points, spin-polarised, light settings) on 4 vCPUs (AMD EPYC), summing to 2.9 min.", "r²SCAN relaxation (8 atoms, 256 k-points, 5 steps): 20 s on 4 vCPUs (AMD EPYC).", "r²SCAN single point with band energies (8 atoms, 338 k-points, bands at 154 k-points): 19 s on 4 vCPUs (AMD EPYC).", "r²SCAN single point with density of states (8 atoms, 196 k-points, 1,568-point k-mesh for the density of states): 12 s on 4 vCPUs (AMD EPYC).", "r²SCAN+SOC single point with density of states (8 atoms, 196 k-points, 1,568-point k-mesh for the density of states): 18 s on 16 vCPUs (AMD EPYC).", "Together these used 21 vCPU-minutes."]}}